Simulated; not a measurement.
{"formula": "Ni2PtIn", "space_group": "I-4m2", "property": "Bader charges", "method": {"name": "r²SCAN, with Bader's analysis of the density", "program": "our DFT code", "known_error": "In our tests on over 100 crystals, our DFT code's and VASP's mean charges of an element differed by 0.01 e in the median, and by about 0.3 e at most, in perchlorates, where our DFT code's match a calculation with all the electrons."}, "notes": ["A Bader charge is not an oxidation state: in a salt it's usually smaller, and in an alloy it also counts how the atoms share the space.", "Our own script averages the atoms' charges, and gives any maximum of the density on a bond between two like atoms of a non-metal or metalloid to those atoms.", "Electrons between the atoms, as in an electride, count as an atom's unless the density has a maximum there.", "The values leave out spin–orbit coupling.", "The remaining notes are on the crystal's structure and ground state.", "r²SCAN can give a metal moments that are too large, or that the real one lacks, and can choose the wrong order."], "caution": "The crystal's structure or ground state is in some doubt; see the notes after the results.", "values": {"mean_charges_e": {"Ni": 0.07, "Pt": -0.91, "In": 0.77}, "mean_basin_volumes_Å3": {"Ni": 11.7, "Pt": 18.9, "In": 13.8}}, "structure": {"cell": {"a": 3.851, "c": 7.562}, "sites": [["Ni", "2a", 0, 0, 0], ["Ni", "2c", 0, 0.5, 0.25], ["Pt", "2b", 0, 0, 0.5], ["In", "2d", 0, 0.5, 0.75]], "relaxed_in": "r²SCAN", "starting_structure": "a calculated one from the Alexandria database"}, "ground_state": {"method": "r²SCAN", "program": "our DFT code", "energy_above_hull_meV_per_atom": 110, "magnetic_order": "ferromagnetic", "kind_of_order_is_decided_in_this_method": false}, "notes_on_the_results": {"notes": ["The remaining notes are on the crystal's structure and ground state.", "Another structure of this formula, one built by analogy with a form of Ni₂PtGa, in space group P4/mmm, lies 25 meV per atom below the crystal.", "The magnetic order is undecided, since the lowest states are too close to rank with confidence."]}, "run_times": {"this_property": ["Our DFT code, r²SCAN single point with Bader charges (4 atoms, 4,608 k-points, spin-polarised): 3.7 min on 4 vCPUs (Intel Xeon)."]}}